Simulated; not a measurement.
{"property": "hyperfine couplings of a paramagnetic defect, as ESR and ENDOR would see them", "host": "4H-SiC", "formula": "SiC", "defect": "Ge on a site of Si next to vanadium (V, which isn't a vacancy) on a site of Si", "symbol": "Ge_Si–V_Si", "charge": 0, "spin_S": "1/2", "lies_on": "the hexagonal site of Si and the quasi-cubic site of Si", "method": "Every coupling is calculated by DFT, and not measured, in the plane-wave PAW program VASP 6.6.1 (a patched build), with the tensors as in Szász, Hornos, Marsman and Gali (Phys. Rev. B 88, 075202). Each is under its method's name: the screened hybrid HSE06; DD-PBE0, an unscreened hybrid with a share of 1/ε∞ = 0.151 of exact exchange (with ε∞ from r²SCAN in our DFT code); the meta-GGA r²SCAN; or the GGA PBEsol. With less exact exchange a trapped carrier tends to spread further. The cell has 160 sites, on r²SCAN's lattice from our DFT code, with the Γ point alone, a cutoff of 400 eV and the PAW files C, Ge_d_GW, Si_GW and V_pv. The starting structure and the spin came from an earlier search over sites, shapes and spins, in r²SCAN and HSE06 in our DFT code. HSE06 relaxed it at that spin, aiming at forces under 0.05 eV/Å. Each method was then made self-consistent at that one structure and spin, from HSE06's orbitals. To show the one k-point's error, which is probably smaller in the hybrids, PBEsol was also run on a 2×2×2 Monkhorst–Pack mesh. The contact term includes VASP's perturbative term for the core's polarisation at C and V, which VASP finds with a GGA's potential in every method. It leaves out the frozen core's polarisation at Ge and Si. The calculation is scalar-relativistic, with no spin–orbit coupling, and so has no g shift and no orbital term. It has no vibrations either. Nuclear spins, moments and abundances are from EasySpin's table, after Stone (IAEA INDC(NDS)-0658 and 0650). For V the quadrupole moment is from Stone's later table (INDC(NDS)-0833).", "lab_check": "For transition-metal guests' own nuclei, the method missed its check against 28 measured couplings: HSE06's median error in a coupling's size was 39%, with 8 within 30%. DD-PBE0's was 39%, r²SCAN's 51% and PBEsol's 48%. Even the 16 d³ and d⁵ ions of V to Fe, which have little orbital moment, were all too small in size in HSE06, by 30 to 57%. The 5 d⁷ and d⁸ ions of Co, Ni and Cu, whose orbital term is left out, were all too large, by 15 to 216%. For nuclei other than transition-metal guests' own, the method passed its check against 73 measured couplings of 45 centres: HSE06's median error in a coupling's size was 7%, with 65 within 30%. DD-PBE0's was 7%, r²SCAN's 10% and PBEsol's 19%. HSE06's median error in 16 measured quadrupole couplings' sizes was 8%, and 58 of 71 centres had the point group of their source's model. Signs weren't checked, and many of the measured values were read from abstracts or from others' tables. Another 8 measured centres have no finished calculation.", "known_error": "In tests in HSE06 on a few centres, the largest coupling of the atom with the most spin changed by up to 7% in a cell twice as large (5 centres, in SiC, AlN, Si₃N₄ and HfO₂), by up to 3% with a higher cutoff and finer grids (9 centres), and by under 1% when relaxed further (10). In the first two of those tests, weaker couplings changed by up to 11% and 6%. All of those were at the Γ point. For five more centres in smaller cells of InGaZnO₄, In₂O₃ and ZnO, three of them at a mean-value point, the higher cutoff and finer grids changed none by over 4%. In narrower gaps the spin reaches further, and the errors are larger: for Se⁺ in Si, in PBEsol, 512 sites on a mesh changed the nearest Si's coupling by about 20%, and a weaker one by over a factor of two. Each PAW file was tested on a few small radicals or free ions, against all-electron X2C in PySCF in the same functional, with the coupling's operator by our own code. Each isotope below has VASP's error in a for the worst test with s-like spin, and for the worst with pure p or d spin, whose a comes from polarisation alone, where there was such a test. Those errors are percentages of the all-electron HSE06 value, and a positive one lies on the side away from zero. With p or d spin, much of r²SCAN's and PBEsol's difference from HSE06 in a is this error in the core's treatment, so b and the atoms' spins compare the functionals more fairly. The field gradients weren't tested in that way. Quadrupole couplings of B, Zn, Ga, Ge and In may be somewhat off. Searching 61 defects again, with three times the random moves, found a lower state at 7 of their 183 stable charges (4%).", "definitions": "Couplings are for H = S·A·I, with the state's whole spin S, and include the sign of the isotope's magnetic moment. The isotropic part a is the contact term. The axial part b is half of the dipolar principal value of largest size, so an axial tensor has a + 2b along its axis and a − b across it. At g = 2, 28.0 MHz splits a line by 1 mT. Vzz is the electric field gradient's principal value of largest size, and η is |Vxx − Vyy|/|Vzz|. In the methods other than HSE06, b and Vzz are from the principal values whose axes lie nearest to HSE06's. An atom's spin is the net spin, in electrons, of all the space that is nearer to it than to any other atom, so a vacancy's is shared among its neighbours. The parts by angular momentum are those within its PAW sphere, which misses much of a diffuse orbital and can take in some of a neighbour's. Places are in Å from the defect's middle. They and the axes are in the Cartesian frame of the primitive cell below. A small v is a vacancy.", "notes": ["Spin lies in the d shell of V. Except in high-spin d⁵ and octahedral d³, the missing orbital term can change its couplings by up to a factor of three, or even their sign."], "structure_in_HSE06": {"in_words": "One Ge lies on a 4-fold site of Si, with 4 C at 1.95 to 1.97 Å. One V lies on a 4-fold site of Si, with 4 C at 1.95 to 1.98 Å. Those two atoms are 3.14 Å apart.", "atoms_as_element_x_y_z_spin": ["Ge -0.78 0.44 1.29 0.00", "V 0.78 -0.44 -1.29 1.02", "C 2.39 -1.38 -1.86 -0.02", "C -0.78 2.29 0.65 0.00", "C -2.38 -0.47 0.65 0.00", "C 0.84 -0.49 0.69 -0.01", "C 0.74 1.43 -1.88 -0.02", "C -0.77 0.45 3.26 0.00", "C -0.87 -1.36 -1.88 -0.02"]}, "spin_on_all_atoms_by_element": {"HSE06": {"C": -0.07, "Ge": 0.0, "Si": 0.06, "V": 1.02}, "DD-PBE0": {"C": -0.05, "Ge": 0.0, "Si": 0.07, "V": 0.98}, "r²SCAN": {"C": -0.05, "Ge": 0.0, "Si": 0.08, "V": 0.97}, "PBEsol": {"C": 0.0, "Ge": 0.0, "Si": 0.1, "V": 0.9}, "PBEsol on the mesh": {"C": 0.0, "Ge": 0.0, "Si": 0.09, "V": 0.91}}, "isotopes": {"⁵¹V": {"I": "7/2", "γ/2π_MHz/T": 11.213, "Q_barn": -0.052, "natural_abundance_percent": 99.75, "tests_on_radicals": {"with pure d spin": {"all_electron_a_in_HSE06_MHz": -278, "VASP's_error_percent": {"HSE06": 1, "PBEsol": 5}}}}, "⁷³Ge": {"I": "9/2", "γ/2π_MHz/T": -1.49, "Q_barn": -0.19, "natural_abundance_percent": 7.73, "tests_on_radicals": {"with s-like spin": {"all_electron_a_in_HSE06_MHz": -209, "VASP's_error_percent": {"HSE06": -3, "r²SCAN": -4, "PBEsol": 0}}, "with pure p spin": {"all_electron_a_in_HSE06_MHz": -60.2, "VASP's_error_percent": {"HSE06": -12, "r²SCAN": -18, "PBEsol": 1}}, "VASP's_error_in_b_in_HSE06_percent": -1}}, "²⁹Si": {"I": "1/2", "γ/2π_MHz/T": -8.465, "natural_abundance_percent": 4.6832, "tests_on_radicals": {"with s-like spin": {"all_electron_a_in_HSE06_MHz": -416, "VASP's_error_percent": {"HSE06": 1, "r²SCAN": -5, "PBEsol": 2}}, "with pure p spin": {"all_electron_a_in_HSE06_MHz": -145, "VASP's_error_percent": {"HSE06": 3, "r²SCAN": -15, "PBEsol": 8}}, "VASP's_error_in_b_in_HSE06_percent": -1}}, "¹³C": {"I": "1/2", "γ/2π_MHz/T": 10.708, "natural_abundance_percent": 1.07, "tests_on_radicals": {"with s-like spin": {"all_electron_a_in_HSE06_MHz": 288, "VASP's_error_percent": {"HSE06": 1, "r²SCAN": 9, "PBEsol": 5}}, "with pure p spin": {"all_electron_a_in_HSE06_MHz": 83.2, "VASP's_error_percent": {"HSE06": 5, "r²SCAN": 40, "PBEsol": 19}}, "VASP's_error_in_b_in_HSE06_percent": 3}}}, "about_the_shells": "No symmetry was imposed on the runs. The approximate point group has those of the crystal's operations that keep the nearby atoms within 0.07 Å (0.2 Å in a flexible network, if its bonds match), and the main spins and their couplings within 15%, in HSE06 or on a mesh if one was run. Spins and tensors are averaged over it, since the supercell and its k-point often have less symmetry than the defect. Where they split like nuclei by more than that, the group found is too low. A shell is the nuclei of one element that lie about as far from the defect's middle and whose principal values match within about 5% of the largest, by symmetry or by chance. Its values are their mean, and its place, neighbours and axis are those of one of them. Only the defect's own atoms, those with the most spin and the most strongly coupled are given, and none that lies nearly as close to the defect's image in the next cell. The values are for one frozen structure, whose spin can be gathered on fewer atoms than ESR finds. A real centre that hops or tunnels between like distortions shows their average, and one on another of the host's sites may differ.", "approximate_point_group": "Cs", "shells": [{"nucleus": "⁵¹V", "count": 1, "role": "the defect's own and the one with the most spin in HSE06", "place_Å": "0.77 -0.44 -1.29", "neighbours": "4 C at 1.95 to 1.98 Å", "spin_on_each_atom": {"HSE06": 1.016, "DD-PBE0": 0.979, "r²SCAN": 0.973, "PBEsol": 0.902, "PBEsol on the mesh": 0.912}, "spin_in_its_sphere_in_HSE06": {"s": 0.009, "d": 0.991}, "isotropic_a_MHz": {"HSE06": -63.2, "DD-PBE0": -61.4, "PBEsol": -59.1, "PBEsol on the mesh": -58.4}, "core's_part_of_a_in_HSE06_MHz": -251, "axial_b_MHz": {"HSE06": -94.3, "DD-PBE0": -91.2, "r²SCAN": -82.0, "PBEsol": -82.6, "PBEsol on the mesh": -75.9}, "principal_values_in_HSE06_MHz": [-252, 32.5, 29.7], "axis_of_b_in_HSE06": "0.75 -0.43 0.49", "quadrupole_coupling_eQVzz/h_MHz": {"HSE06": -8.04, "DD-PBE0": -7.67, "r²SCAN": -7.01, "PBEsol": -6.76, "PBEsol on the mesh": -6.04}, "η_in_HSE06": 0.37}, {"nucleus": "⁷³Ge", "count": 1, "role": "the defect's own", "place_Å": "-0.77 0.44 1.29", "from_the_nearest_atom_with_the_most_spin_Å": 3.14, "neighbours": "4 C at 1.95 to 1.97 Å", "spin_on_each_atom": {"HSE06": -0.001, "DD-PBE0": -0.001, "r²SCAN": -0.001, "PBEsol": -0.001, "PBEsol on the mesh": 0.001}, "spin_in_its_sphere_in_HSE06": {"p": -0.001}, "isotropic_a_MHz": {"HSE06": -0.52, "DD-PBE0": -0.49, "r²SCAN": -0.48, "PBEsol": -0.47, "PBEsol on the mesh": -1.53}, "axial_b_MHz": {"HSE06": 0.16, "DD-PBE0": 0.17, "r²SCAN": 0.22, "PBEsol": 0.19, "PBEsol on the mesh": 0.13}, "principal_values_in_HSE06_MHz": [-0.72, -0.64, -0.19], "axis_of_b_in_HSE06": "0.85 -0.49 -0.17", "quadrupole_coupling_eQVzz/h_MHz": {"HSE06": -7.26, "DD-PBE0": -7.62, "r²SCAN": -7.64, "PBEsol": -8.57, "PBEsol on the mesh": -8.39}, "η_in_HSE06": 0.03}, {"nucleus": "²⁹Si", "count": 2, "place_Å": "0.76 1.36 -3.75", "from_the_nearest_atom_with_the_most_spin_Å": 3.05, "neighbours": "4 C at 1.87 to 1.89 Å", "spin_on_each_atom": {"HSE06": 0.007, "DD-PBE0": 0.008, "r²SCAN": 0.008, "PBEsol": 0.009, "PBEsol on the mesh": 0.009}, "spin_in_its_sphere_in_HSE06": {"s": 0.003, "p": 0.004}, "isotropic_a_MHz": {"HSE06": -27.3, "DD-PBE0": -29.9, "r²SCAN": -33.5, "PBEsol": -37.8, "PBEsol on the mesh": -34.9}, "axial_b_MHz": {"HSE06": -1.64, "DD-PBE0": -1.63, "r²SCAN": -1.62, "PBEsol": -1.53, "PBEsol on the mesh": -1.55}, "principal_values_in_HSE06_MHz": [-30.6, -25.9, -25.4], "axis_of_b_in_HSE06": "-0.02 -0.18 0.98"}, {"nucleus": "²⁹Si", "count": 2, "place_Å": "2.33 0.45 1.31", "from_the_nearest_atom_with_the_most_spin_Å": 3.15, "neighbours": "4 C at 1.86 to 1.90 Å", "spin_on_each_atom": {"HSE06": 0.008, "DD-PBE0": 0.008, "r²SCAN": 0.009, "PBEsol": 0.01, "PBEsol on the mesh": 0.01}, "spin_in_its_sphere_in_HSE06": {"s": 0.003, "p": 0.004}, "isotropic_a_MHz": {"HSE06": -25.1, "DD-PBE0": -27.5, "r²SCAN": -31.2, "PBEsol": -34.0, "PBEsol on the mesh": -33.6}, "axial_b_MHz": {"HSE06": -1.69, "DD-PBE0": -1.72, "r²SCAN": -1.75, "PBEsol": -1.73, "PBEsol on the mesh": -1.69}, "principal_values_in_HSE06_MHz": [-28.4, -23.5, -23.2], "axis_of_b_in_HSE06": "0.82 0.37 0.44"}, {"nucleus": "²⁹Si", "count": 2, "place_Å": "-2.35 -0.44 -1.23", "from_the_nearest_atom_with_the_most_spin_Å": 3.13, "neighbours": "4 C at 1.86 to 1.89 Å", "spin_on_each_atom": {"HSE06": 0.008, "DD-PBE0": 0.009, "r²SCAN": 0.01, "PBEsol": 0.011, "PBEsol on the mesh": 0.01}, "spin_in_its_sphere_in_HSE06": {"s": 0.003, "p": 0.004}, "isotropic_a_MHz": {"HSE06": -23.2, "DD-PBE0": -25.4, "r²SCAN": -29.3, "PBEsol": -33.3, "PBEsol on the mesh": -27.5}, "axial_b_MHz": {"HSE06": -1.62, "DD-PBE0": -1.69, "r²SCAN": -1.78, "PBEsol": -1.89, "PBEsol on the mesh": -1.75}, "principal_values_in_HSE06_MHz": [-26.4, -21.8, -21.4], "axis_of_b_in_HSE06": "0.84 -0.50 -0.21"}, {"nucleus": "²⁹Si", "count": 2, "place_Å": "2.31 -3.13 -1.21", "from_the_nearest_atom_with_the_most_spin_Å": 3.09, "neighbours": "4 C at 1.86 to 1.89 Å", "spin_on_each_atom": {"HSE06": 0.007, "DD-PBE0": 0.007, "r²SCAN": 0.009, "PBEsol": 0.01, "PBEsol on the mesh": 0.008}, "spin_in_its_sphere_in_HSE06": {"s": 0.003, "p": 0.004}, "isotropic_a_MHz": {"r²SCAN": -30.1, "PBEsol": -35.4, "PBEsol on the mesh": -28.3}, "axial_b_MHz": {"HSE06": -1.43, "DD-PBE0": -1.48, "r²SCAN": -1.54, "PBEsol": -1.61, "PBEsol on the mesh": -1.56}, "principal_values_in_HSE06_MHz": [-26.4, -22.3, -21.9], "axis_of_b_in_HSE06": "-0.12 0.91 -0.39"}, {"nucleus": "¹³C", "count": 1, "place_Å": "0.84 -0.49 0.69", "from_the_nearest_atom_with_the_most_spin_Å": 1.98, "neighbours": "2 Si at 1.86 Å, 1 Ge at 1.96 Å and 1 V at 1.98 Å", "spin_on_each_atom": {"HSE06": -0.013, "DD-PBE0": -0.008, "r²SCAN": -0.008, "PBEsol": -0.001, "PBEsol on the mesh": 0.0}, "spin_in_its_sphere_in_HSE06": {"s": -0.003, "p": -0.017}, "isotropic_a_MHz": {"HSE06": -21.5, "DD-PBE0": -19.3, "r²SCAN": -18.0, "PBEsol": -16.9, "PBEsol on the mesh": -17.3}, "core's_part_of_a_in_HSE06_MHz": 3.14, "axial_b_MHz": {"HSE06": -1.0, "DD-PBE0": -1.08, "r²SCAN": -1.26, "PBEsol": -1.19, "PBEsol on the mesh": -1.16}, "principal_values_in_HSE06_MHz": [-23.5, -21.2, -19.8], "axis_of_b_in_HSE06": "0.79 -0.46 -0.40"}, {"nucleus": "¹³C", "count": 1, "place_Å": "2.39 -1.38 -1.86", "from_the_nearest_atom_with_the_most_spin_Å": 1.95, "neighbours": "3 Si at 1.86 to 1.89 Å and 1 V at 1.95 Å", "spin_on_each_atom": {"HSE06": -0.022, "DD-PBE0": -0.015, "r²SCAN": -0.016, "PBEsol": -0.005, "PBEsol on the mesh": -0.007}, "spin_in_its_sphere_in_HSE06": {"s": -0.003, "p": -0.021}, "isotropic_a_MHz": {"HSE06": -18.6, "DD-PBE0": -16.4, "r²SCAN": -16.9, "PBEsol on the mesh": -14.0}, "core's_part_of_a_in_HSE06_MHz": 4.12, "axial_b_MHz": {"HSE06": -0.86, "DD-PBE0": -0.82, "r²SCAN": -1.07, "PBEsol": -0.93, "PBEsol on the mesh": -0.86}, "principal_values_in_HSE06_MHz": [-20.3, -18.4, -17.0], "axis_of_b_in_HSE06": "-0.40 0.23 0.88"}], "agreement_between_methods": {"about": "Each is against HSE06. The overlap is 1 − Σ|s − s′|/Σ(|s| + |s′|) over all atoms, and is 1 where their spins are the same. The counts and the mean are over the shells above that have a principal value of 5 MHz or more in HSE06, and the mean is of the changes' sizes, in the principal value whose axis lies nearest to that of HSE06's largest.", "DD-PBE0": {"overlap_of_the_atoms'_spins": 0.97, "shells_with_the_same_sign_of_a": "7 of 7", "same_strongest_shell": true, "mean_change_in_the_largest_principal_value_percent": 8}, "r²SCAN": {"overlap_of_the_atoms'_spins": 0.96, "shells_with_the_same_sign_of_a": "7 of 7", "same_strongest_shell": true, "mean_change_in_the_largest_principal_value_percent": 20}, "PBEsol": {"overlap_of_the_atoms'_spins": 0.9, "shells_with_the_same_sign_of_a": "7 of 7", "same_strongest_shell": true, "mean_change_in_the_largest_principal_value_percent": 29}}, "host_crystal": {"space_group": "P6_3mc", "primitive_cell_Å": ["3.0779 0.0000 0.0000", "-1.5390 2.6655 0.0000", "0.0000 0.0000 10.0772"], "supercell_matrix": [[0, 4, 0], [2, -1, -1], [-5, -2, 0]], "nearest_image_Å": 12.3}, "run_times": ["a rough start in PBEsol or PBEsol+U, an HSE06 relaxation, and the couplings in HSE06 and then in the three other methods, and in PBEsol on a mesh, in VASP (160 atoms): 9,460 s on 16 vCPUs (AMD EPYC)."]}